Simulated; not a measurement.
{"formula": "V2O5", "space_group": "Cmcm", "property": "point defect", "of": {"defect": "F on O's site", "site": ["O", "8f", 0, 0.0433, 0.1197]}, "method": {"name": "r²SCAN+rVV10 supercell at one k-point, searched from several starting structures in PBEsol, relaxed in VASP, given its energies by single points in our DFT code, corrected for its size, and set against HSE06's band edges", "program": "VASP 6.6.1 for the supercells' structures, with our DFT code for their energies, our DFT code for the band edges and the permittivity, our DFT code for the search for higher spins, and pydefect 0.10.1 for the correction", "known_error": "Twenty donors' levels were 0.15 eV from measured ones on average, but the seven deeper than 0.1 eV were 0.4 off and the worst 1.4; formation energies were 0.5 eV off for Schottky and Frenkel pairs, nearly all in halides, and a like calculation of neutral oxygen vacancies was 0.8 eV off. All those tests but the oxygen vacancies' had VASP's energies for the supercells, and not our DFT code's. For those energies the cells weren't relaxed again in our DFT code, which would usually change the energies only slightly. A capture's relaxation and emission peak are more sensitive to that."}, "notes": ["Only the nearest neighbours are listed, so longer bonds may be left out. In such a compound of V, HSE06's gap may be too wide as well as too narrow, and the levels' depths err with it. The edges' error also passes into the formation energies of charged states, and of those with a shallow or localised carrier.", "The remaining notes are on the crystal's structure and ground state.", "In our tests on thirteen oxides of pentavalent V, the gap in r²SCAN was from 13% narrower than the measured one to 30% wider, and more often wider."], "caution": "Some of these results are doubtful; see the notes after them.", "structure": {"cell": {"a": 3.529, "b": 9.737, "c": 11.371}, "sites": [["V", "8f", 0, 0.2031, 0.1047], ["O", "4c", 0, 0.2706, 0.25], ["O", "8f", 0, 0.0433, 0.1197], ["O", "8f", 0, 0.2506, 0.5682]], "relaxed_in": "r²SCAN+rVV10", "starting_structure": "a calculated one from the Alexandria database"}, "values": {"host_band_gap_eV": 3.7, "stable_charges": null, "transition_levels": [{"charges": "+1/0", "above_valence_band_eV": 2.68, "below_conduction_band_eV": 1.02}], "formation_energy_with_fermi_level_at_valence_band_top_eV": {"+1": -1.59, "0": 1.09}, "formation_energy_with_fermi_level_in_mid_gap_eV": 0.26, "growth_for_these_energies": {"chemical_potentials_from_elements_at_0_K_eV": {"F": -2.2, "O": -0.17}, "in_equilibrium_with": ["solid V₃O₇ from the Materials Project", "solid VO₂F from the Materials Project"]}, "unpaired_electrons": {"+1": 0, "0": 1}, "capture_of_a_carrier": {"charge_before": 0, "captures": "hole", "zero_phonon_line_eV": 2.68, "relaxation_energy_eV": null, "mean_phonon_energy_meV": null, "huang_rhys_factor": null, "classical_barrier_to_nonradiative_capture_eV": null, "emission_peak_if_radiative_eV": null, "emission_width_at_300_K_eV": null}}, "ground_state": {"method": "r²SCAN+rVV10", "program": "our DFT code", "energy_above_hull_meV_per_atom": 58, "magnetic_order": "none"}, "notes_on_the_results": {"notes": ["Charges from +1 to −1 were calculated, in a supercell of 70 atoms whose images lie 9.7 Å apart. There, at one mean-value k-point, away from Γ, VASP relaxed eleven defect structures with PBEsol, and then, with r²SCAN+rVV10, the best at each charge that the defect held. A relaxation stops, often at its first step in the second functional, once it is predicted to gain under 4 meV more in the first or 8 meV in the second, and that gain is counted. One that runs out of steps may have up to 50 meV left. The size correction (after Kumagai and Oba) uses a static permittivity of 3.4 to 17.3 by axis. Of three sites it is on the one that is lowest at a charge of +1, by 0.13 and 0.17 eV in PBEsol. Its other charges were started only there, and on another site its levels may differ.", "Aligned by the mean electrostatic potential, HSE06's valence-band top lies 0.62 eV below r²SCAN+rVV10's, and its conduction-band bottom 0.63 eV above r²SCAN+rVV10's, whose gap is 2.46 eV with the supercell's settings. Unless it is said below, a deep level stays put while those edges move, so its depth changes by that edge's shift.", "The formation energies and levels are from single points in our DFT code with r²SCAN+rVV10, at the same k-point, on the structures that VASP relaxed: the perfect cell's and the defect's at charges of +1, 0 and −1. The elements' energies are our DFT code's too, as the chemical potentials are. The structures, the spins, the orbitals that decide which states count and the relaxation that follows a capture are VASP's. So are r²SCAN's own gap and band edges above, and the energy by which the perfect crystal traps a carrier, which therefore compares only roughly with the energies here.", "At a charge of +1, it has 1 V at 1.71 Å, where O had 1 V at 1.57 Å. At a charge of 0, with one unpaired electron and 60% of the atoms' spin on two V, it has 1 V at 1.73 Å, where O had 1 V at 1.57 Å.", "By these energies the crystal can't form from O₂ at 1000 K and 1 bar (−1.10 eV for O), so the growth that needs the least of that gas is taken, whether or not it is the best.", "Where a closed shell's last filled and first empty orbitals lay close in energy and were at least partly localised, our DFT code relaxed it in r²SCAN+rVV10 both without spin and as a triplet. For the charge of −1, where they lay 0.03 eV apart, the triplet puts an electron into the conduction band, and so isn't counted as a state of the defect; its total energy is 0.28 eV lower than the closed shell's. With the true, wider gap the defect might hold such a triplet, so the spin at −1 is unsure in r²SCAN+rVV10. No state with opposed spins and no net moment was sought.", "For the charge of −1 the higher spin is passed over only for how its spread carriers are counted. With the true, wider gap the defect might hold them otherwise than in r²SCAN+rVV10, and that spin might then be the lower. So the energy at a charge of −1 turns on that, and isn't settled. That leaves the list of stable charges unsettled.", "At a charge of 0 the defect can capture a hole from the valence-band top, which frees 2.68 eV. The energy that the atoms then give to phonons is too sensitive to the small forces that were left on the initial structure, so it isn't given, and nor is what follows from it. Any error in HSE06's gap passes into these energies. The hole is taken from its band's edge, though by this method it first traps itself in this crystal, by 0.49 eV, which would lower the zero-phonon line by as much.", "At a charge of −1 the extra electrons spread widely from each of the search's usual starting structures that settled in PBEsol, whose conduction band lies too low. A DX centre isn't ruled out.", "This method gives each carrier all of its band edge's move from r²SCAN to HSE06, or none of it, though a carrier may really take a part. Carriers in a wide orbital are given all of it, which raises the calculated state by 1.3 eV at a charge of −1, and may be too much. So the energy at a charge of −1 turns on that, and isn't settled.", "These numbers aren't settled, and are only for information. The charges that came out stable are +1 and 0. With the Fermi level at the valence-band top, the formation energy came out at 5.78 eV at a charge of −1.", "With the Fermi level less than 1.59 eV above the valence-band top its energy is below zero, so it would form until it had pushed the Fermi level back.", "The remaining notes are on the crystal's structure and ground state.", "The crystal lies 58 meV per atom above another structure of this formula, one from our own calculations in space group P4/n.", "Another structure of this formula, a measured one (COD 2020756) in space group Pmmn, lies 44 meV per atom below the crystal."]}, "run_times": {"this_property": ["Our DFT code, r²SCAN single point, 2 runs (14 atoms): 4 s (48 k-points) and 14 s (192 k-points) on 4 vCPUs (AMD EPYC).", "Our DFT code, r²SCAN single point with band energies, 4 runs (14 atoms, 48 k-points): from 6 s (bands at 10 k-points) to 15 s (bands at 77 k-points) on 4 vCPUs (AMD EPYC), summing to 40 s.", "Our DFT code, HSE06 single point with band energies (14 atoms, 54 k-points, bands at 5 k-points): 76 s on 16 vCPUs (AMD EPYC).", "Our DFT code, r²SCAN single point with band energies (14 atoms, 96 k-points, bands at 4 k-points): 9 s on 4 vCPUs (AMD EPYC).", "Our DFT code, r²SCAN DFPT Γ-point phonons, permittivity and Born charges with their ground state (14 atoms, 80 k-points, further k-points of its own for the field's response): 30 s on 16 vCPUs (Intel Xeon).", "pydefect, finite-size charge corrections, 14 runs: 2 to 3 s each on 4 vCPUs (AMD EPYC), summing to 34 s.", "Our DFT code, r²SCAN+rVV10 relaxation of a supercell's atoms, to compare its spins, 2 runs (70 atoms, 1 k-point, 3 steps): 81 s and 4.2 min (spin-polarised) on 4 vCPUs (Intel Xeon).", "Our DFT code, r²SCAN+rVV10 single point, 4 runs (70 atoms, 1 k-point): from 46 s to 1.9 min (spin-polarised) on 4 vCPUs (Intel Xeon), summing to 5.1 min.", "Our DFT code, r²SCAN+rVV10 single point with band energies (14 atoms, 96 k-points, bands at 4 k-points): 10 s on 4 vCPUs (Intel Xeon).", "Its runs, timed or not, include those on the perfect crystal, and any on an element, but not those behind its hull of competing phases."]}}